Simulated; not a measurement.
{"formula": "CaCoAgGe", "space_group": "P4/nmm", "property": "magnetocrystalline anisotropy and orbital moments", "method": {"name": "r²SCAN with spin–orbit coupling, in the projected form, by second variation, summed by tetrahedra", "program": "dft", "known_error": "On 20 ferromagnetic metals in our tests, given their measured structures and orders, it had the measured easy direction for 16 and the anisotropy constant within a factor of two for 10, but another order can reverse its sign. r²SCAN has no unique form for spins that can tilt. On 60 random magnets with small cells, in the DFT code but with smearing, older PAW data and coarser k-meshes, the spin–orbit part in its multicollinear form, which we trust less, differed from the projected form's by a median of 21%, and had the other sign for 6. In the projected form, second variation came within 10% of self-consistent runs for 56 of the 58 of those that had both."}, "notes": ["In the calculated order, spins are opposed in all of the Co–Co pairs at 2.76 Å and in none at 3.90 Å. The real crystal's pattern can be another.", "The anisotropy is for 0 K, and includes the dipolar energy. We haven't tested the orbital moments against measurements.", "The remaining notes are on the crystal's structure and ground state.", "r²SCAN puts the magnetic metals Cr, Fe and Co too low in energy beside many of their compounds, so one that has been made can seem unstable, most of all where that element is among its competing phases."], "caution": "The crystal's structure or ground state is in some doubt; see the notes after the results.", "structure": {"origin_choice": 2, "cell": {"a": 3.901, "c": 10.22}, "sites": [["Ca", "2c", 0.25, 0.25, 0.2471], ["Co", "2a", 0.75, 0.25, 0], ["Ag", "2b", 0.75, 0.25, 0.5], ["Ge", "2c", 0.25, 0.25, 0.8785]], "relaxed_in": "r²SCAN", "starting_structure": "a calculated one from the Alexandria database"}, "values": {"anisotropy_constant_MJ_per_m3": -0.031, "anisotropy_energy_meV_per_magnetic_atom": -0.015, "easy_plane_at_right_angles_to": "c", "direction_is_clear_of_the_k_point_error": false, "orbital_moments_μB": {"spins along c": {"Co": 0.028}, "spins along a": {"Co": 0.029}}}, "ground_state": {"method": "r²SCAN", "program": "dft", "energy_above_hull_meV_per_atom": 130, "magnetic_order": "antiferromagnetic", "kind_of_order_is_decided_in_this_method": false}, "notes_on_the_results": {"notes": ["Spin–orbit coupling is added to the collinear state by second variation. In r²SCAN the spin moments within atomic spheres are Co ±0.47 μB.", "The spins come out lying in the plane at right angles to c. Along c they cost 0.0151 meV per magnetic atom more, so K = −0.0310 MJ/m³, to within about 0.0223 from the k-points and how they are summed. K is too near its error, so which direction is easier isn't settled.", "In meV per magnetic atom, the energy along a less that along c is made of −0.0152 from spin–orbit coupling in second variation with smearing, −0.0008 from removing the smearing and +0.0010 from the dipolar fields between the atoms (without a sample's shape). Half the change in each element's spin–orbit energy is Ca +0.0002, Co −0.0145, Ag +0.0003, Ge −0.0011. That splits what two elements cause together equally between them, and would add up to the first part if second order were exact.", "Orbital moments are means over a site's atoms, projected on orthogonalised (Löwdin) atomic orbitals, in second variation, and positive where parallel to the atom's spin.", "The dipolar part is summed over the spin density of the run without spin–orbit coupling. It leaves out each atom's field on itself, taking an atom to be all the points that lie nearest to it. With touching spheres as the atoms, it would be +0.0008 meV per magnetic atom, in place of +0.0010.", "In its projected form, r²SCAN sees the spin density only along the direction that is being tested, so a tilt of the spins away from that direction has no exchange field.", "The moments in this calculation differ from the ground state's by up to 0.16 μB, so it may be in another electronic state, with another anisotropy.", "The finest k-mesh has 2,304 points. The directions' energies are summed on it by tetrahedra, which have no smearing but converge more slowly with the k-mesh. The density, the spin and orbital moments and the elements' shares have a Gaussian smearing of 0.1 eV. The PAW data and the cutoff, of 561 eV, are the defaults of the DFT code.", "The remaining notes are on the crystal's structure and ground state.", "The magnetic order is undecided, since the lowest states are too close to rank with confidence. DFT often gives a metal weak moments that the real one lacks, so this one's may not be real."]}, "run_times": {"this_property": ["r²SCAN single point (8 atoms, 288 k-points, spin-polarised): 3.1 min on 4 vCPUs (Intel Xeon).", "NumPy and SciPy, dipolar sum over the spin density: 9 s on 4 vCPUs (Intel Xeon).", "r²SCAN single point with force-theorem magnetic anisotropy, continued from the converged state (8 atoms, 288 k-points, 2,304-point k-mesh for the non-self-consistent bands, spin-polarised): 18 min on 4 vCPUs (Intel Xeon).", "Together these used 85 vCPU-minutes."]}}